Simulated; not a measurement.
{"material": "amorphous Ta₀.₇B₀.₃O₂.₂ on 4H-SiC", "family": "amorphous insulators on GaN and silicon carbide", "design": {"channel": "4H-SiC", "host": "Ta", "guest": "B", "share": 0.3, "nitrogen": 0}, "what": "one cell of amorphous Ta₀.₇B₀.₃O₂.₂", "formula": "Ta21B9O66", "method": "Quenched from the melt with the learned potential PET-MAD, which also gave the vibrations, and relaxed with its cell in r²SCAN (our DFT code). The gap with vibrations is from one snapshot, so its difference from the gap at rest is noisy. A gap is at Γ. It passes over one filled level for every 20 anions, and up to as many empty ones that are spread over fewer than ten atoms. The optical permittivity is from r²SCAN in VASP.", "check_against_measurements": {"summary": "Barriers for holes were compared with 18 photoemission values from three groups, mostly of simple oxides on GaN. A change of insulator within one group's values was 0.63 eV off, against 1.03 eV for predicting no change, but among the metal oxides alone it was hardly better than predicting no change. Barriers for electrons failed the same check (1.6 eV off, no better than no change), and oxynitrides, the interface's own dipole and the other properties are unchecked.", "properties": {"barrier for holes": {"bar": "missed, with an error in a change of 0.63 eV, where 0.5 was allowed and predicting no change gives 1.03", "least_change_taken_as_resolved": "0.65 eV"}}, "failed": {"barrier for electrons": "an error in a change of 1.63 eV, against a bar of 0.50 and 1.60 for predicting no change"}}, "known_limit": "Against 12 measured cases on GaN and SiC, ten of this method's conduction edges were within about 0.8 eV, as often high as low. MgO's was about 3 eV too low, and that of an oxide of Al and Ti 1.5 eV too high. So a change in the barrier for electrons between insulators was no better than predicting none.", "caveats": ["By our own rule, a cell is partly crystallised if its cations' strongest Bragg peak is over half a perfect crystal's. Glassy ones have 0.15 to 0.4 of it, and some lie between.", "The hybrid's gaps of these glasses can miss those of real films by about 2 eV either way. Silica's is 9.9 eV against a measured 8.9 (Afanas'ev and Stesmans, 2000), and MgO's barriers on GaN are 2.3 eV for holes and 0.1 for electrons, against a measured 1.2 and 2.8 (Supardan and colleagues, 2019)."], "quench_ps": 13.8, "partly_crystallised": false, "density_g_cm3": 5.705, "optical_permittivity_zz": 3.359, "gap_ev": {"r2scan": 4.006, "hse06": 5.099, "dielectric_dependent_pbe0": 6.323, "dielectric_dependent_pbe0_with_vibrations": 5.991}, "cations": {"B": {"anions_around": 2.889, "median_bond_angstrom": 1.364}, "Ta": {"anions_around": 5.524, "median_bond_angstrom": 1.942}}, "largest_force_left_ev_angstrom": 0.04, "structure_from_learned_potential": {"lattice_angstrom": [[11.328, 0.0, 0.0], [0.0, 11.328, 0.0], [0.0, 0.0, 11.328]], "sites_fractional": [["O", 0.3701, 0.5715, 0.7958], ["B", 0.2303, 0.2717, 0.5377], ["O", 0.4391, 0.3766, 0.8209], ["O", 0.1203, 0.8003, 0.4039], ["Ta", 0.3341, 0.2435, 0.7994], ["O", 0.7625, 0.4489, 0.7111], ["O", 0.7347, 0.2663, 0.5557], ["Ta", 0.326, 0.7209, 0.7261], ["O", 0.7046, 0.8235, 0.6099], ["O", 0.1224, 0.0333, 0.353], ["O", 0.4045, 0.866, 0.752], ["O", 0.0055, 0.1574, 0.861], ["O", 0.5273, 0.4966, 0.6772], ["O", 0.446, 0.0446, 0.2601], ["B", 0.4443, 0.4825, 0.7677], ["Ta", 0.8078, 0.3988, 0.8735], ["O", 0.8206, 0.9959, 0.7635], ["O", 0.46, 0.7394, 0.3284], ["Ta", 0.7161, 0.8483, 0.7731], ["O", 0.2376, 0.075, 0.1105], ["O", 0.2225, 0.7278, 0.6003], ["O", 0.0179, 0.684, 0.6951], ["Ta", 0.2153, 0.3964, 0.307], ["Ta", 0.6248, 0.1503, 0.9595], ["Ta", 0.0641, 0.7828, 0.5602], ["O", 0.9921, 0.6467, 0.9754], ["O", 0.0503, 0.99, 0.1321], ["O", 0.4544, 0.6851, 0.614], ["O", 0.0468, 0.7426, 0.1925], ["O", 0.8898, 0.3494, 0.0163], ["O", 0.2671, 0.8463, 0.2123], ["O", 0.1962, 0.1638, 0.4968], ["Ta", 0.8532, 0.1563, 0.5098], ["B", 0.6704, 0.2726, 0.1902], ["O", 0.702, 0.0476, 0.0669], ["Ta", 0.6884, 0.4291, 0.5689], ["O", 0.4406, 0.6509, 0.128], ["O", 0.0492, 0.9284, 0.6277], ["Ta", 0.5833, 0.7188, 0.2079], ["O", 0.7322, 0.5383, 0.932], ["O", 0.6669, 0.9246, 0.3275], ["O", 0.1103, 0.4519, 0.0238], ["O", 0.3541, 0.8927, 0.9809], ["O", 0.7948, 0.4732, 0.4468], ["Ta", 0.3284, 0.6838, 0.2419], ["O", 0.2969, 0.0761, 0.8131], ["O", 0.5312, 0.8729, 0.1426], ["O", 0.9205, 0.2035, 0.3803], ["Ta", 0.0282, 0.7472, 0.8471], ["Ta", 0.606, 0.0193, 0.2125], ["Ta", 0.0272, 0.5945, 0.1325], ["O", 0.6703, 0.6906, 0.062], ["O", 0.8703, 0.5673, 0.1848], ["O", 0.9625, 0.3874, 0.816], ["O", 0.7245, 0.7088, 0.3262], ["B", 0.1576, 0.1444, 0.3824], ["Ta", 0.3593, 0.9679, 0.1347], ["O", 0.2075, 0.2955, 0.8843], ["B", 0.6814, 0.6489, 0.9492], ["O", 0.2786, 0.4013, 0.1425], ["Ta", 0.7787, 0.8389, 0.4429], ["B", 0.4691, 0.3481, 0.4009], ["O", 0.0778, 0.4766, 0.2565], ["O", 0.4926, 0.161, 0.8411], ["Ta", 0.4292, 0.986, 0.8663], ["B", 0.5325, 0.5997, 0.6031], ["O", 0.9025, 0.8946, 0.3237], ["B", 0.1157, 0.0873, 0.1058], ["Ta", 0.9773, 0.0354, 0.7559], ["Ta", 0.7528, 0.5194, 0.2911], ["O", 0.6236, 0.2707, 0.0761], ["O", 0.9062, 0.7497, 0.4995], ["O", 0.6058, 0.9666, 0.8483], ["O", 0.7341, 0.3654, 0.2304], ["Ta", 0.0558, 0.8974, 0.2764], ["O", 0.2144, 0.6019, 0.11], ["O", 0.2929, 0.2709, 0.6441], ["Ta", 0.0405, 0.3013, 0.9513], ["O", 0.0417, 0.9137, 0.8593], ["O", 0.8008, 0.998, 0.4976], ["O", 0.5441, 0.3644, 0.4806], ["O", 0.3921, 0.3292, 0.3249], ["B", 0.2137, 0.4806, 0.0843], ["O", 0.8545, 0.7815, 0.827], ["O", 0.5979, 0.5467, 0.2506], ["O", 0.1982, 0.7317, 0.8385], ["O", 0.2856, 0.5576, 0.3374], ["O", 0.1659, 0.2341, 0.3025], ["O", 0.4787, 0.0677, 0.0326], ["O", 0.6519, 0.1772, 0.261], ["O", 0.7265, 0.2501, 0.8653], ["O", 0.6242, 0.5887, 0.5285], ["O", 0.6411, 0.7156, 0.8539], ["O", 0.2141, 0.3745, 0.4801], ["O", 0.9701, 0.149, 0.6273], ["O", 0.0715, 0.1937, 0.0758]]}, "structure_after_r2scan": {"lattice_angstrom": [[11.417, 0.007, 0.122], [0.007, 11.182, -0.144], [0.122, -0.144, 11.296]], "sites_fractional": [["O", 0.3739, 0.5788, 0.7961], ["B", 0.2277, 0.2885, 0.549], ["O", 0.4486, 0.3858, 0.8275], ["O", 0.1215, 0.7931, 0.4032], ["Ta", 0.3391, 0.2567, 0.7992], ["O", 0.7715, 0.4493, 0.7056], ["O", 0.7127, 0.261, 0.5597], ["Ta", 0.3255, 0.7235, 0.7221], ["O", 0.7106, 0.8208, 0.6138], ["O", 0.1211, 0.0372, 0.3738], ["O", 0.3999, 0.8714, 0.751], ["O", 0.0153, 0.1649, 0.8441], ["O", 0.531, 0.499, 0.6748], ["O", 0.4577, 0.0423, 0.2546], ["B", 0.45, 0.4892, 0.7689], ["Ta", 0.813, 0.4005, 0.8676], ["O", 0.816, 0.9961, 0.7856], ["O", 0.4643, 0.7461, 0.335], ["Ta", 0.7177, 0.8451, 0.7755], ["O", 0.2416, 0.0877, 0.1301], ["O", 0.2262, 0.7227, 0.5948], ["O", 0.0237, 0.6713, 0.6934], ["Ta", 0.2071, 0.4044, 0.3209], ["Ta", 0.6367, 0.1407, 0.9362], ["Ta", 0.066, 0.7717, 0.5617], ["O", 0.9958, 0.6482, 0.9769], ["O", 0.0559, 0.9993, 0.1474], ["O", 0.4571, 0.6879, 0.6107], ["O", 0.0393, 0.7523, 0.1915], ["O", 0.8882, 0.3401, 0.0093], ["O", 0.2671, 0.8499, 0.2188], ["O", 0.189, 0.1777, 0.5143], ["Ta", 0.8211, 0.1426, 0.5025], ["B", 0.6783, 0.2561, 0.1777], ["O", 0.7094, 0.031, 0.0406], ["Ta", 0.6927, 0.4316, 0.5662], ["O", 0.4445, 0.6459, 0.1361], ["O", 0.0518, 0.9191, 0.6333], ["Ta", 0.5903, 0.7226, 0.2157], ["O", 0.7351, 0.5391, 0.9316], ["O", 0.6739, 0.8847, 0.2764], ["O", 0.1074, 0.4522, 0.0359], ["O", 0.3383, 0.9087, 0.9796], ["O", 0.7997, 0.465, 0.4425], ["Ta", 0.3345, 0.6863, 0.249], ["O", 0.2986, 0.089, 0.8103], ["O", 0.5154, 0.8614, 0.129], ["O", 0.8953, 0.1922, 0.3778], ["Ta", 0.027, 0.7449, 0.8462], ["Ta", 0.6102, 0.0032, 0.1806], ["Ta", 0.0278, 0.5991, 0.1358], ["O", 0.6786, 0.6943, 0.0679], ["O", 0.8723, 0.558, 0.1804], ["O", 0.9702, 0.4003, 0.8177], ["O", 0.7337, 0.6938, 0.3352], ["B", 0.1504, 0.153, 0.4008], ["Ta", 0.3583, 0.9715, 0.1405], ["O", 0.2105, 0.3112, 0.8813], ["B", 0.6845, 0.651, 0.9538], ["O", 0.2698, 0.3974, 0.1545], ["Ta", 0.781, 0.8275, 0.4385], ["B", 0.4668, 0.3541, 0.3979], ["O", 0.0764, 0.4915, 0.2722], ["O", 0.4937, 0.1677, 0.8436], ["Ta", 0.4235, 0.9938, 0.8669], ["B", 0.538, 0.604, 0.6028], ["O", 0.9072, 0.8985, 0.3403], ["B", 0.1216, 0.095, 0.1156], ["Ta", 0.9722, 0.0312, 0.7564], ["Ta", 0.7545, 0.5076, 0.2861], ["O", 0.6388, 0.2576, 0.0625], ["O", 0.9061, 0.7473, 0.5045], ["O", 0.5996, 0.971, 0.8381], ["O", 0.7342, 0.3527, 0.2249], ["Ta", 0.0611, 0.9028, 0.2876], ["O", 0.2147, 0.6032, 0.1194], ["O", 0.3044, 0.2902, 0.6439], ["Ta", 0.0427, 0.3045, 0.9487], ["O", 0.0317, 0.9141, 0.8656], ["O", 0.7462, 0.9935, 0.4738], ["O", 0.5562, 0.3825, 0.4545], ["O", 0.3773, 0.3232, 0.3438], ["B", 0.211, 0.4798, 0.0964], ["O", 0.8562, 0.7735, 0.8188], ["O", 0.6036, 0.5473, 0.2479], ["O", 0.1957, 0.7364, 0.8344], ["O", 0.2928, 0.5597, 0.3442], ["O", 0.1509, 0.2405, 0.3192], ["O", 0.4893, 0.0626, 0.0312], ["O", 0.6607, 0.1576, 0.2435], ["O", 0.7355, 0.2471, 0.8479], ["O", 0.6341, 0.5959, 0.5327], ["O", 0.6412, 0.7166, 0.8614], ["O", 0.2009, 0.391, 0.495], ["O", 0.9372, 0.1199, 0.6159], ["O", 0.0778, 0.1949, 0.0673]]}, "run_times": ["r²SCAN and HSE06 on the channel's crystal in our DFT code (8 atoms): 8 s on 16 vCPUs (Intel Xeon).", "melt, quench and vibrations of the glass with PET-MAD, 6 runs (96 atoms): 1,229 to 2,830 s each on 4 vCPUs (AMD EPYC, Intel Xeon).", "r²SCAN relaxation of the glass in our DFT code, 6 runs (96 atoms): 150 to 1,438 s each on 16 vCPUs (AMD EPYC, Intel Xeon).", "levels of the glass in our DFT code, once with HSE06 and twice with dielectric-dependent PBE0, 6 runs (96 atoms): 156 to 413 s each on 16 vCPUs (AMD EPYC, Intel Xeon).", "melt and quench of the insulator on the channel with PET-MAD, 10 runs (276 atoms): 571 to 1,566 s each on 16 vCPUs (AMD EPYC, Intel Xeon).", "r²SCAN relaxation of the stack in our DFT code, 10 runs (372 atoms): 154 to 785 s each on 16 vCPUs (AMD EPYC, Intel Xeon)."]}